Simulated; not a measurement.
{"subject": "Segregation of Ru in place of Al to the Σ11 (113)[1-10] symmetric tilt boundary of Al3Sc (L12)", "series": ["Guests in place of Al at the Σ11 (113)[1-10] symmetric tilt boundary of Al3Sc (L12), in which the guest changes", "Ru in place of Al at the grain boundaries of Al3Sc (L12), in which the boundary changes"], "method": "Plane-wave PAW r²SCAN, at a cutoff of 450 eV, with no spin–orbit coupling, zero-point energy or entropy. The periodic cell has 176 sites and one guest for every 1.11 nm² of the boundary, 10.0 Å from its images. Its size is fixed, and its second boundary, whose atoms are held, is 13.8 Å away. The learned potential PET-MAD proposed forms at the boundary from 55 starts. r²SCAN relaxed 6 of those forms, mostly the likeliest to be lowest. The perfect crystal, in a cell of 108 sites, was searched likewise. Throughout, the perfect crystal included, the guest replaces one Al atom. It may prefer another sort of site, which isn't compared here. A guest beside a vacancy wasn't tried, and a large one may lie lower there. Relaxations ran to 0.015 eV/Å, looser than the program's default, on 4 k-points with a Gaussian smearing of 0.25 eV. Each energy is a single point on 18 k-points, at a smearing of 0.15 eV, with a search for lower electronic states, extrapolated to no smearing. In those the program solves a few k-points and interpolates to the rest, which isn't its default, and the search's trials take a coarser mesh. The other cells' meshes are about as dense. The other methods are such single points on r²SCAN's lowest structures, scaled to their own volume of Al3Sc: PBEsol (360 eV, lengths × 0.9961) and RPBE (360 eV, lengths × 1.0128). Neighbours are an element's atoms up to 1.25 times as far as its nearest. A Bader charge is left out where the program warned that the basins are ill-defined. A segregation energy is a form's energy less that of the guest's lowest form in the perfect crystal, so a negative one means that the boundary binds it. Whether the guest would dissolve or precipitate isn't tested.", "known_errors": "In our tests on 6 cases in conducting compounds, twice the area moved the lowest segregation energy by 0.03 eV on average (3% of the mean size, and at most 0.05 eV), and the change in the work of separation by 0.02 eV on average (2% of the mean size, and at most 0.03 eV). Harder searches on other potentials found a form over 0.05 eV lower, in the bulk or at the boundary, in 1 of 20 random cases, and on the faces in 1 of 20. The wider cells were of NiAl, RuAl and TiN, the searches were in those, ZrN and TaN, and neither had a silicide or an antisite.", "lab_check": "Too few measurements could be compared to pass or fail our segregation energies in conducting compounds. Against the only one, a loosely measured free energy in NiAl, r²SCAN bound the guest too strongly, by 438% of the measured size.", "clean_boundary": {"method": "r²SCAN", "crystal": "L12", "sigma": 11, "disorientation_deg": 50.48, "energy_J_m2": 0.538, "excess_volume_A": 0.29, "work_of_separation_J_m2": 2.57, "roomiest_hole_radius_A": 2.23, "roomiest_hole_radius_in_the_bulk_A": 2.04, "repeat_in_coincidence_cells": 1, "found_by": "A search of 1,468 trials on interatomic potentials, ranked by the learned PET-MAD, varied the grains' slide, the boundary's number of atoms and its repeat, at the crystal's composition. r²SCAN relaxed the lowest candidates, and this is the lowest of those that ended soundly, or the simplest that ties with it."}, "in_the_perfect_crystal": [{"form": "in place of Al", "r²SCAN": {"site_without_the_guest": {"neighbours": "4 Sc at a mean 2.89 Å and 8 Al at a mean 2.89 Å", "Voronoi_volume_A3": 17.1}, "guest_to_neighbours_A": {"Al": [2.76, 2.76, 2.76, 2.76, 2.76, 2.76, 2.76, 2.76], "Sc": [2.93, 2.93, 2.93, 2.93]}, "guest_Voronoi_volume_A3": 15.7, "largest_move_of_the_host_A": 0.13, "guest_Bader_charge_e": -2.48}}], "at_the_boundary": [{"form": "in place of Al, on the plane (the roomiest site)", "such_places_per_nm2": 1.81, "r²SCAN": {"site_without_the_guest": {"neighbours": "4 Sc at a mean 2.98 Å and 8 Al at a mean 2.94 Å", "Voronoi_volume_A3": 18.5}, "guest_to_neighbours_A": {"Al": [2.68, 2.68, 2.68, 2.68, 2.86, 2.87, 2.87, 2.87], "Sc": [2.9, 2.91, 3.22, 3.22]}, "guest_Voronoi_volume_A3": 16.8, "largest_move_of_the_host_A": 0.15, "guest_Bader_charge_e": -2.55, "segregation_energy_eV": 0.08}}, {"form": "in place of Al, 1.4 Å from the plane", "such_places_per_nm2": 7.22, "r²SCAN": {"site_without_the_guest": {"neighbours": "8 Al at a mean 2.86 Å and 3 Sc at a mean 2.94 Å", "Voronoi_volume_A3": 17.7}, "guest_to_neighbours_A": {"Al": [2.6, 2.7, 2.71, 2.72, 2.72, 2.74, 2.8, 2.82], "Sc": [2.89, 2.92, 3.04]}, "guest_Voronoi_volume_A3": 15.8, "largest_move_of_the_host_A": 0.19, "guest_Bader_charge_e": -2.71, "segregation_energy_eV": 0.21}}, {"form": "in place of Al, 3.9 Å from the plane (the tightest site)", "such_places_per_nm2": 7.22, "r²SCAN": {"site_without_the_guest": {"neighbours": "4 Sc at a mean 2.86 Å and 8 Al at a mean 2.90 Å", "Voronoi_volume_A3": 17.0}, "guest_to_neighbours_A": {"Al": [2.75, 2.76, 2.77, 2.77, 2.78, 2.78, 2.8, 2.85], "Sc": [2.78, 2.89, 2.92, 2.94]}, "guest_Voronoi_volume_A3": 15.7, "largest_move_of_the_host_A": 0.14, "guest_Bader_charge_e": -2.38, "segregation_energy_eV": 0.27}}, {"form": "in place of Al, 3.8 Å from the plane", "such_places_per_nm2": 3.61, "r²SCAN": {"site_without_the_guest": {"neighbours": "8 Al at a mean 2.90 Å and 4 Sc at a mean 2.89 Å", "Voronoi_volume_A3": 17.1}, "guest_to_neighbours_A": {"Al": [2.74, 2.75, 2.75, 2.75, 2.78, 2.79, 2.79, 2.8], "Sc": [2.93, 2.93, 2.93, 2.93]}, "guest_Voronoi_volume_A3": 15.8, "largest_move_of_the_host_A": 0.14, "guest_Bader_charge_e": -2.36, "segregation_energy_eV": 0.33}}, {"form": "in place of Al, 2.5 Å from the plane", "such_places_per_nm2": 7.22, "r²SCAN": {"site_without_the_guest": {"neighbours": "4 Sc at a mean 2.90 Å and 8 Al at a mean 2.91 Å", "Voronoi_volume_A3": 17.4}, "guest_to_neighbours_A": {"Al": [2.74, 2.75, 2.76, 2.77, 2.79, 2.79, 2.83, 2.84], "Sc": [2.81, 2.93, 2.95, 2.98]}, "guest_Voronoi_volume_A3": 15.9, "largest_move_of_the_host_A": 0.15, "guest_Bader_charge_e": -2.34, "segregation_energy_eV": 0.33}}, {"form": "in place of Al, 1.4 Å from the plane", "such_places_per_nm2": 3.61, "r²SCAN": {"site_without_the_guest": {"neighbours": "7 Al at a mean 2.88 Å and 4 Sc at a mean 2.89 Å", "Voronoi_volume_A3": 17.8}, "guest_to_neighbours_A": {"Al": [2.61, 2.8, 2.8, 2.81, 2.81, 2.82, 2.82], "Sc": [2.89, 2.89, 2.9, 2.95]}, "guest_Voronoi_volume_A3": 16.8, "largest_move_of_the_host_A": 0.15, "guest_Bader_charge_e": -2.26, "segregation_energy_eV": 0.49}}], "lowest_form": {"segregation_energy_eV": {"r²SCAN": 0.08, "PBEsol": 0.15, "RPBE": 0.17}, "agreement": "The methods agree on the sign. In r²SCAN, PBEsol and RPBE the guest prefers the bulk. They span 0.09 eV, or 53% of the largest."}, "cohesion": {"method": "The cell is parted at the weakest cut that was found for the clean boundary (others may be as weak) by 13 Å of vacuum, with a dipole correction, and relaxed. The change in the work of separation is the guest's energy on the faces less that in its lowest form at the boundary (Rice and Wang's measure), so a positive one strengthens it and a negative one embrittles it. This is ideal brittle parting, with no plasticity, and it matters only as far as the guest gathers there. r²SCAN relaxed 6 of the potential's forms on the faces.", "lab_check": "Too few measurements could be compared to pass or fail our changes to cohesion in conducting compounds. r²SCAN had the right sign for 0 of 2 guests that mechanical tests find to strengthen NiAl's boundaries, or for 2 of 2 with the guest left where the cut finds it. No other compound was checked.", "with_the_guest_in_its_lowest_form_on_or_just_under_either_face": {"form": "in place of Al, 1.4 Å beneath the outermost plane of a face that ends in Al and Sc", "r²SCAN": {"site_without_the_guest": {"neighbours": "6 Al at a mean 2.93 Å and 4 Sc at a mean 2.89 Å"}, "guest_to_neighbours_A": {"Sc": [2.57, 2.84, 2.89, 2.9], "Al": [2.64, 2.66, 2.68, 2.68, 2.84, 2.85]}, "guest_Voronoi_volume_A3": 16.8, "largest_move_of_the_host_A": 0.5, "guest_Bader_charge_e": -2.67, "change_in_work_function_eV": -0.04, "segregation_energy_eV": 0.15}, "change_in_work_of_separation_eV_per_guest": {"r²SCAN": 0.07, "PBEsol": 0.02, "RPBE": 0.06}, "at_this_coverage": {"r²SCAN": {"J_m2": 0.01, "percent_of_the_clean_work": 0.4}}, "agreement": "In r²SCAN and RPBE it raises the work of separation of the boundary. In PBEsol the value is within 0.05 eV of zero. They span 0.05 eV, or 71% of the largest."}, "with_the_guest_left_where_that_cut_finds_it": {"form": "1.7 Å beneath the outermost plane of a face that ends in Al and Sc, though open to the vacuum, with one Al site left empty 1.7 Å away", "r²SCAN": {"site_without_the_guest": {"neighbours": "4 Al at a mean 2.78 Å and 3 Sc at a mean 2.92 Å"}, "guest_off_that_site_A": 1.74, "guest_to_neighbours_A": {"Al": [2.39, 2.4, 2.41, 2.42, 2.43], "Sc": [3.27, 3.28, 3.33, 3.49, 3.54, 3.57, 3.65]}, "largest_move_of_the_host_A": 0.42, "change_in_work_function_eV": -0.17, "segregation_energy_eV": 0.25}, "change_in_work_of_separation_eV_per_guest": {"r²SCAN": 0.17, "PBEsol": 0.29, "RPBE": 0.17}, "at_this_coverage": {"r²SCAN": {"J_m2": 0.02, "percent_of_the_clean_work": 1.0}}, "agreement": "The methods agree on the sign. In r²SCAN, PBEsol and RPBE it raises the work of this parting, which isn't the easiest. They span 0.12 eV, or 41% of the largest."}}, "structure": {"about": "The lowest form at the boundary, relaxed in r²SCAN, in Å, from the guest outwards. The boundary is normal to z.", "cell": [[11.559, 0.0, 0.0], [-2.89, 9.584, 0.0], [0.0, 0.0, 27.679]], "atoms": "Ru 0.00 0.00 0.00; Al -1.36 1.88 1.33; Al -1.36 1.88 -1.33; Al 1.36 1.88 1.33; Al 1.37 1.88 -1.33; Al 1.37 -0.63 2.43; Al -1.37 -0.63 -2.44; Al -1.38 -0.63 2.44; Al 1.38 -0.63 -2.44; Sc -2.88 -0.33 0.00; Sc 2.89 -0.33 0.00; Sc 0.00 -2.89 1.42; Sc 0.01 -2.89 -1.42; Al 0.00 1.48 3.82; Al 0.00 1.48 -3.82; Al -2.89 -2.90 -1.38; Al 2.89 -2.90 1.38; Al -2.89 -2.90 1.38; Al 2.90 -2.90 -1.38; Al -1.40 4.49 0.00; Al 1.41 4.49 0.00; Sc 0.00 4.12 2.63; Sc 0.01 4.12 -2.64; Al -4.31 1.93 -1.35; Al -4.32 1.93 1.35; Al 4.32 1.93 1.35; Al 4.32 1.93 -1.35; Sc -2.88 1.48 -3.84; Sc 2.88 1.47 3.83; Sc -2.88 1.48 3.83; Sc 2.89 1.47 -3.84; Al -4.30 -0.68 -2.55; Al -4.30 -0.68 2.55; Al 4.31 -0.68 2.55; Al 4.31 -0.68 -2.55; Sc 0.00 -1.13 5.03; Sc 0.00 -1.13 -5.03; Al 1.44 -3.30 3.82; Al -1.45 -3.31 3.82; Al -1.44 -3.31 -3.82; Al 1.45 -3.30 -3.83; Al 2.88 4.03 2.54; Al 2.88 4.03 -2.54; Al -2.87 4.05 -2.54; Al -2.88 4.05 2.54; Al 5.78 -0.20 0.00; Al -2.88 -1.14 5.03; Al -2.88 -1.14 -5.04; Al 2.88 -1.14 5.04; Al 2.89 -1.14 -5.04; Al 4.37 4.52 0.00; Al -4.38 4.51 0.00; Al 1.45 3.65 5.07; Al -1.45 3.65 -5.07; Al -1.45 3.65 5.06; Al 1.46 3.65 -5.07; Al -1.44 1.03 6.30; Al -1.44 1.03 -6.30; Al 1.44 1.03 6.30; Al 1.45 1.03 -6.30; Sc 5.78 -2.89 1.47; Sc 5.79 -2.89 -1.47; Al -4.33 -3.33 -3.84; Al -4.33 -3.33 3.84; Al 4.34 -3.32 3.85; Al 4.34 -3.32 -3.85; Al -5.78 1.47 -3.80; Al -5.78 1.47 3.80; Al 0.00 -3.75 6.30; Al 0.00 -3.75 -6.30; Sc -5.78 4.09 -2.61; Sc -5.78 4.09 2.61; Al -4.33 3.65 -5.06; Al -4.33 3.65 5.06; Al 4.33 3.64 5.06; Al 4.34 3.64 -5.06; Al -4.33 1.03 -6.30; Al -4.34 1.03 6.30; Al 4.34 1.03 6.30; Al 4.34 1.03 -6.30; Sc 5.78 -1.13 5.03; Sc 5.79 -1.13 -5.03; Al -1.44 -1.57 7.53; Al -1.44 -1.57 -7.53; Al 1.44 -1.57 7.53; Al 1.45 -1.57 -7.53; Sc -2.88 -3.75 6.29; Sc 2.89 -3.75 6.29; Sc -2.88 -3.75 -6.29; Sc 2.89 -3.75 -6.29; Al 0.00 3.21 7.52; Al 0.00 3.21 -7.52; Sc -2.89 3.22 -7.53; Sc -2.89 3.22 7.53; Sc 2.89 3.22 7.53; Sc 2.90 3.22 -7.53; Sc 0.01 0.60 -8.80; Sc 0.00 0.60 8.80; Al -4.33 -1.57 7.53; Al -4.33 -1.57 -7.53; Al 4.34 -1.57 7.53; Al 4.34 -1.57 -7.53; Al -2.89 0.60 -8.78; Al -2.89 0.60 8.78; Al 2.89 0.60 8.79; Al 2.90 0.60 -8.79; Al 5.78 -3.75 6.31; Al 5.78 -3.75 -6.31; Al -1.45 -4.18 8.77; Al -1.44 -4.19 -8.77; Al 1.45 -4.19 8.77; Al 1.45 -4.19 -8.77; Al -5.77 3.21 -7.52; Al -5.78 3.21 7.52; Al 0.00 -2.01 10.03; Al 0.00 -2.01 -10.03; Al -1.44 2.78 -9.98; Al -1.44 2.78 9.98; Al 1.45 2.78 9.98; Al 1.45 2.78 -9.98; Sc -5.77 0.60 -8.80; Sc -5.78 0.60 8.80; Sc -2.89 -2.01 -10.00; Sc -2.89 -2.01 10.00; Sc 2.89 -2.01 10.00; Sc 2.89 -2.01 -10.00; Al -4.33 -4.19 8.77; Al -4.33 -4.19 -8.77; Al 4.33 -4.19 8.77; Al 4.33 -4.19 -8.77; Al -4.33 2.78 -9.99; Al -4.33 2.78 9.98; Al 4.34 2.78 9.98; Al 4.34 2.78 -9.98; Al -1.45 0.13 -11.28; Al -1.45 0.13 11.28; Al 1.46 0.13 -11.29; Al 1.46 0.13 11.29; Al 5.78 -2.01 10.03; Al 5.78 -2.01 -10.03; Al -4.32 0.13 -11.28; Al -4.32 0.13 11.28; Al 4.33 0.13 11.28; Al 4.33 0.13 -11.28; Sc 0.00 -4.65 11.22; Sc 0.00 -4.65 -11.22; Al -2.89 -4.60 -11.28; Al -2.89 -4.60 11.28; Al 2.89 -4.60 -11.28; Al 2.89 -4.60 11.28; Sc 0.00 2.34 -12.37; Sc 0.00 2.34 12.37; Al -1.43 -2.49 -12.49; Al -1.43 -2.49 12.49; Al 1.44 -2.49 -12.49; Al 1.44 -2.49 12.49; Al -2.89 2.34 -12.45; Al -2.89 2.34 12.45; Al 2.89 2.34 -12.45; Al 2.89 2.34 12.45; Al -4.34 -2.49 -12.49; Al -4.34 -2.49 12.49; Al 4.35 -2.49 -12.49; Sc 5.78 -4.65 11.22; Al 4.35 -2.49 12.49; Sc 5.78 -4.65 -11.22; Al 0.00 -0.36 -13.84; Sc -5.78 2.34 -12.37; Sc -5.78 2.34 12.37; Sc -2.89 -0.23 -13.84; Sc 2.89 -0.23 -13.84; Al -1.48 4.50 -13.84; Al 1.48 4.50 -13.84; Al 5.78 -0.36 -13.84; Al -4.30 4.50 -13.84; Al 4.30 4.50 -13.84"}, "run_times": ["relaxations with the learned potential PET-MAD, which propose the guest's sites, 3 runs (108 to 176 atoms): 114 to 231 s each on 16 vCPUs (Intel Xeon).", "r²SCAN relaxation, 20 runs (108 to 176 atoms): 72 to 1,305 s each on 8 vCPUs (AMD EPYC, AMD EPYC 9755, Intel Xeon).", "r²SCAN single point, with a search for lower electronic states, in the DFT code, 2 runs (108 atoms): 221 to 447 s each on 8 vCPUs (AMD EPYC).", "PBEsol stresses of the perfect crystal, for its lattice, in the DFT code (4 atoms): 5 s on 16 vCPUs (AMD EPYC).", "PBEsol single point, with a search for lower electronic states, in the DFT code, 2 runs (108 atoms): 75 to 125 s each on 8 vCPUs (AMD EPYC).", "RPBE stresses of the perfect crystal, for its lattice, in the DFT code (4 atoms): 5 s on 16 vCPUs (AMD EPYC).", "RPBE single point, with a search for lower electronic states, in the DFT code, 2 runs (108 atoms): 100 to 113 s each on 8 vCPUs (AMD EPYC).", "r²SCAN single point, with a search for lower electronic states, in the DFT code, 6 runs (176 atoms): 1,043 to 1,666 s each on 16 vCPUs (AMD EPYC, AMD EPYC 9755, Intel Xeon).", "r²SCAN single point, with a search for lower electronic states, in the DFT code, in which at least one calculation stopped for want of memory, 2 runs (176 atoms): 125 to 4,630 s each on 16 vCPUs (AMD EPYC, Intel Xeon).", "r²SCAN single point, with a search for lower electronic states, in the DFT code, 4 runs (176 atoms): 58 to 88 s each on one H100.", "PBEsol single point, with a search for lower electronic states, in the DFT code, 4 runs (176 atoms): 21 to 43 s each on one H100.", "PBEsol single point, with a search for lower electronic states, in the DFT code (176 atoms): 708 s on 16 vCPUs (Intel Xeon).", "RPBE single point, with a search for lower electronic states, in the DFT code, 4 runs (176 atoms): 23 to 36 s each on one H100.", "RPBE single point, with a search for lower electronic states, in the DFT code (176 atoms): 517 s on 16 vCPUs (Intel Xeon)."]}